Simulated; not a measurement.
{"formula": "Mg2Au3In", "space_group": "P4/mmm", "property": "plasma frequency and Fermi velocity", "method": {"name": "r²SCAN", "program": "The DFT code and BoltzTraP2 26.3.1", "known_error": "In our tests on 28 metals, its plasma frequencies missed the measured ones by 13% in the median and were mostly too high, most of all in the magnets Fe and FeSn, at 1.7 and 2.6 times the measured."}, "notes": ["BoltzTraP2 interpolated the bands from 192 irreducible k-points. The sums over the Fermi surface are at 300 K, without spin–orbit coupling. The plasma frequency is Drude's, unscreened. All electrons are taken to have one mean free path λ, which isn't calculated. Correlations that make electrons heavier are left out."], "structure": {"cell": {"a": 3.347, "c": 9.86}, "sites": [["Mg", "2g", 0, 0, 0.16], ["Au", "1c", 0.5, 0.5, 0], ["Au", "2h", 0.5, 0.5, 0.3138], ["In", "1b", 0, 0, 0.5]], "relaxed_in": "r²SCAN", "starting_structure": "a calculated one from the Alexandria database"}, "values": {"plasma_frequency_eV": 7.27, "rms_fermi_velocity_1e5_m_per_s": 11.9, "resistivity_times_mean_free_path_1e-16_ohm_m2": 11.8, "lowest_plasma_frequency_eV": 6.85, "highest_plasma_frequency_eV": 7.47, "resistivity_times_mean_free_path_along_best_axis_1e-16_ohm_m2": 11.2, "resistivity_times_mean_free_path_along_worst_axis_1e-16_ohm_m2": 13.0}, "ground_state": {"method": "r²SCAN", "program": "dft", "energy_above_hull_meV_per_atom": 38, "magnetic_order": "none"}, "notes_on_the_results": {"notes": ["The plasma frequency is 7.47 eV in the ab plane and 6.85 along c, with a root mean square of 7.27. On their own k-mesh, these sums have 0.26 states per eV and atom at the Fermi level.", "The resistivity times λ is 11.2 × 10⁻¹⁶ Ω m² in the ab plane and 13.0 along c, with a harmonic mean of 11.8."]}, "run_times": {"this_property": ["r²SCAN single point with band energies, 3 runs (6 atoms, 392 k-points): from 11 s (bands at 84 k-points) to 21 s (bands at 320 k-points) on 4 vCPUs (AMD EPYC), summing to 46 s.", "BoltzTraP2, band interpolation and Boltzmann transport, 2 runs (6 atoms, 4 bands): 10 s (84 irreducible k-points) and 12 s (192 irreducible k-points) on 4 vCPUs (AMD EPYC).", "Together these used 4.5 vCPU-minutes."]}}